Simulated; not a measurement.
{"material": "amorphous As₃₆Ge₅Se₅₉", "nominal_atomic_percent": {"As": 36.0, "Ge": 5.0, "Se": 59.0}, "how_its_cells_were_made": "A learned potential (a NEP) cooled 6 melts of about 100 atoms (starting temperature 1200 K) at 0.7 K/ps, under 0.3 GPa, and another, PET-MAD, annealed them. VASP, in r²SCAN+rVV10 without spin, then relaxed each glass's atoms and volume at 0 K. The melts were cooled under a load, which was chosen to bring six trial glasses near their measured densities. So fast a quench leaves more disorder than a real glass has, and the composition may really crystallise or unmix.", "cells": 6, "density": {"method": "The volume that VASP's r²SCAN+rVV10 gave after the learned potential's quench.", "known_error": "It was about 4% under the measured density in 32 chalcogenide glasses and films.", "g_per_cm3": 4.37}, "thermal_conductivity": {"method": "Calculated by the harmonic theory of Allen and Feldman, in r²SCAN+rVV10 without spin, by our plane-wave PAW DFT code. That relaxed each cell's atoms again at its volume, to 0.003 eV/Å, and found its force constants by perturbation theory, at 300 eV and Γ. They were interpolated to 4×4×4 wavevectors, with the long-ranged forces of the Born charges. Those forces are left out in cell 4, where the filled and empty levels at that k-point, which may be a defect's, lie within 0.5 eV, and the levels there are smeared by 0.05 eV. A mode's diffusivity sums its couplings to the others by the heat flux, and we gave that sum's delta function a Gaussian's standard deviation of 0.38 to 0.39 meV, which is four spacings of the lower half of the modes. The modes have Bose–Einstein statistics, and the structure is frozen at every temperature. Anharmonicity, the long free paths of sound waves, any electrons' heat and a film's interfaces are left out.", "known_error": "It usually reads low, and it failed its check on changes. For about 35 chalcogenide glasses and films at room temperature, it gave a median of about 0.75 of the measured value, and 0.6 to 1.15 for eight in ten. Most bulk selenides read about 0.7, as did Ge₂Sb₂Te₅, the best-measured film, while one laboratory's films and two Te-rich glasses mostly read high. It followed the changes among bulk Ge–Ga–Se glasses, but among like tellurides it did worse than assuming none. Other temperatures are unchecked, and many such glasses soften or crystallise below 600 K.", "numerical_tests": "In tests on about ten chalcogenide cells, another k-point moved the value at 300 K by up to 4%, and the recommended 500 eV by about 1% at most. Leaving out the Born charges' forces lowered it by 2 to 6%. VASP's force constants, with our own sum, gave 7% more in one cell. Twice the atoms moved GeSe₂'s by −1 ± 3%.", "cautions": ["Some of these results are doubtful; see the notes after them."], "at_300_k_w_per_m_k": 0.144, "its_standard_error_over_the_cells": 0.005, "by_cell_at_300_k_w_per_m_k": {"1": 0.156, "2": 0.135, "3": 0.145, "4": 0.127, "5": 0.145, "6": 0.156}, "thermal_diffusivity_at_300_k_mm2_per_s": 0.107, "by_temperature_w_per_m_k": {"100 K": 0.128, "150 K": 0.137, "200 K": 0.141, "250 K": 0.143, "300 K": 0.144, "400 K": 0.145, "500 K": 0.146, "600 K": 0.146}, "notes_on_the_results": {"cautions": ["In cell 6, some interpolated modes away from Γ are imaginary, and are left out."]}}, "minimum_thermal_conductivity": {"method": "Cahill and Pohl's formula, for comparison, with the speeds of sound from Voigt's averages of VASP's r²SCAN+rVV10 elastic constants. For those a learned potential proposed how the ions follow a strain.", "known_error": "It reads high. For about 35 chalcogenides, the value at 300 K was a median 1.3 times the measured one, and 1.1 to 2.1 for eight in ten. Such cells' Young's moduli average about 14% under the measured ones, so the speeds are probably a little low.", "longitudinal_and_transverse_speeds_km_per_s": [2.17, 1.16], "at_300_k_w_per_m_k": 0.26, "at_high_temperature_w_per_m_k": 0.26}, "thermodynamics": {"method": "Our harmonic sums over the same r²SCAN+rVV10 modes of our DFT code, at constant volume.", "known_error": "They weren't checked against measurements. They leave out anharmonicity, expansion, the glass transition and the configurational entropy.", "heat_capacity_j_per_g_k": {"100 K": 0.223, "150 K": 0.267, "200 K": 0.288, "250 K": 0.3, "300 K": 0.306, "400 K": 0.313, "500 K": 0.317, "600 K": 0.319}, "vibrational_entropy_at_300_k_j_per_k_and_mole_of_atoms": 41.3, "zero_point_energy_mev_per_atom": 26.8}, "vibrations": {"method": "Our sums over the same harmonic r²SCAN+rVV10 modes and Allen–Feldman diffusivities of our DFT code, with the cells pooled. A participation ratio is 1 where all atoms share a mode's energy equally.", "known_error": "They weren't checked against measurements. In four cells of various glasses, VASP's wavenumbers agreed within about 5 cm⁻¹ (root mean square). So small a cell describes the lowest band poorly, and overstates a localised mode's participation ratio.", "columns": ["per cent of the modes", "their mean diffusivity in mm²/s", "per cent of the conductivity at 300 K", "their mean participation ratio at Γ", "per cent of the infrared intensity at Γ, by the Born charges of cells 1, 2, 3, 5 and 6"], "by_wavenumber_per_cm": {"0 to 20": [3.0, 0.422, 12.5, 0.41, 0.1], "20 to 40": [9.1, 0.275, 24.5, 0.48, 0.6], "40 to 60": [10.4, 0.194, 19.7, 0.48, 1.2], "60 to 80": [10.1, 0.138, 13.5, 0.44, 1.7], "80 to 100": [9.6, 0.106, 9.8, 0.42, 2.5], "100 to 120": [8.5, 0.072, 5.8, 0.35, 2.8], "120 to 140": [5.5, 0.043, 2.3, 0.24, 1.6], "140 to 160": [2.8, 0.015, 0.4, 0.12, 0.6], "160 to 180": [0.4, 0.019, 0.1, 0.06, 2.2], "180 to 200": [2.1, 0.014, 0.3, 0.08, 8.3], "200 to 220": [7.0, 0.033, 2.1, 0.18, 30.1], "220 to 240": [9.7, 0.042, 3.6, 0.23, 21.4], "240 to 260": [10.2, 0.034, 3.1, 0.23, 11.2], "260 to 280": [7.6, 0.031, 2.0, 0.18, 8.4], "280 to 300": [3.0, 0.013, 0.3, 0.08, 5.4], "300 to 320": [0.8, 0.009, 0.1, 0.05, 1.8], "320 to 340": [0.1, 0.001, 0.0, 0.02, 0.2]}}, "dielectric_response": {"method": "Perturbation theory in r²SCAN+rVV10 by our DFT code, on one shifted k-point, with the ions' part from the harmonic modes at Γ. One soft mode can dominate that part in a cell, so these are medians over cells 1, 2, 3, 5 and 6.", "known_error": "These weren't checked against measurements, and defect levels in a quenched cell's gap can inflate them. In 99 chalcogenide cells the electronic constant was a median 6% above that of a method in VASP, and the static one 9%. In cell 6, the program warned that the k-points may be too few for this response.", "electronic_dielectric_constant": 7.72, "static_dielectric_constant": 10.1, "mean_born_charges_e": {"As": 1.56, "Ge": 2.47, "Se": -1.17}}, "run_times": ["r²SCAN+rVV10 relaxation, perturbation theory with a field and Allen–Feldman sums in our DFT code, 5 runs (100 atoms): 974 to 1,243 s each on 16 vCPUs (AMD EPYC).", "r²SCAN+rVV10 relaxation, perturbation theory and Allen–Feldman sums in our DFT code (100 atoms): 895 s on 16 vCPUs (AMD EPYC)."]}